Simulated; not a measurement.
{"formula": "Ba2Au2Bi3", "space_group": "C2/m", "property": "Mössbauer parameters", "of": {"nucleus": "197Au"}, "method": {"name": "r²SCAN+rVV10", "program": "dft", "known_error": "Those of linear gold(I) were 11 to 38% too small, and those of square-planar gold(III) up to 1.9 mm/s off, most of all where the measured one is near zero."}, "notes": ["Spin–orbit coupling is left out, which can move the gradients at and beside Au and Bi. In our tests it moved some heavy elements' by next to nothing, and Bi's in Bi₂Se₃ by over half.", "The line was fitted to shifts from −1.47 to +2.45 mm/s, so one outside that range may be further off."], "structure": {"cell": {"a": 11.804, "b": 4.795, "c": 8.078, "beta": 110.84}, "sites": [["Ba", "4i", 0.3544, 0, 0.2036], ["Au", "4i", 0.3447, 0, 0.7596], ["Bi", "2a", 0, 0, 0], ["Bi", "4i", 0.1138, 0, 0.4477]], "relaxed_in": "r²SCAN+rVV10", "starting_structure": "a calculated one from the Alexandria database"}, "values": {"sites": {"Au": {"isomer_shift_mm_per_s": null, "quadrupole_splitting_mm_per_s": 0.6, "Vzz_1e21_V_per_m2": 5.64, "asymmetry": 0.09, "Vzz_axis": "at 64° to its shortest bond (to Bi)"}}}, "ground_state": {"method": "r²SCAN+rVV10", "program": "dft", "energy_above_hull_meV_per_atom": 127, "magnetic_order": "none"}, "notes_on_the_results": {"notes": ["The parameters are for atoms at rest. Velocities are for the γ ray of 77.3 keV. The splitting has the sign of eQVzz, for the ground level's tabulated quadrupole moment Q of +547 mb (Stone, IAEA, INDC(NDS)-0833, 2021).", "At Au the isomer shift comes out as +4.01 mm/s.", "By Löwdin's projections in the DFT code, Au's d orbitals hold 9.70 electrons, and dxy + dx²−y² − (dxz + dyz)/2 − dz² is −0.01, with z along the axis of Vzz. These counts move charge from anions to cations, so they compare only between sites with like neighbours, and to about 0.03 electron. A positive imbalance makes Vzz more positive, but uneven p orbitals, which aren't counted, often outweigh it.", "The isomer shift is against a source in Pt, from the density at the nucleus by a straight line that is fitted to the measured shifts of 12 sites. It misses those by nearly a fifth of their range, so the shift isn't given as a value."]}, "run_times": {"this_property": ["r²SCAN+rVV10 single point with electric field gradients (7 atoms, 1,944 k-points): 76 s on 16 vCPUs (Intel Xeon).", "r²SCAN+rVV10 single point with electric field gradients on a coarser k-mesh as a check (7 atoms, 972 k-points): 74 s on 4 vCPUs (Intel Xeon).", "r²SCAN+rVV10 single point (7 atoms, 450 k-points): 22 s on 16 vCPUs (Intel Xeon).", "Together these used 31 vCPU-minutes."]}}